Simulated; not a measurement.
{"material": "GaN with In on 33.3% of the cation sites, as a (0001) film at -2% biaxial strain", "series": ["GaN with 16 X on cation sites, in a cell of 48 formula units, as a film at -2% strain: the element X changes", "GaN with n In on cation sites, in a cell of 48 formula units, as a film at -2% strain: the number n changes", "GaN with 16 In on cation sites, in a cell of 48 formula units, as a film: the strain changes"], "method": "Plane-wave PAW DFT in our DFT code, with static nuclei, in a neutral periodic cell of 48 formula units, Ga32In16N48. Structures were searched with the learned potential PET-MAD, which also proposed the steps, and relaxed on r²SCAN+rVV10's forces at the k-point (¼, ¼, ¼). Values in r²SCAN, PBEsol and LDA are each relaxed again in that functional, on its own lattice, and HSE06's are single points on the r²SCAN+rVV10 structures. Energies, gaps and charges are taken on four k-points that include Γ, after a search for lower electronic states, which also tries spin in the main method, and in the others if the gap is narrow. A gap is between the last filled and the first empty level there, a defect's included. The smooth cutoff is centred at 570 eV, or 510 eV in HSE06. The film is a bulk cell with no surfaces, whose plane is held at this strain from the same composition's stress-free wurtzite phase (positive is tensile). Its height is free. The cations are in one fixed quasi-random arrangement. Coordinations are Hoppe's effective ones, with their weighted bond lengths. The layered structure is the wurtzite's own cell, relaxed with each column's mean buckling held at zero, so it needn't be a minimum. Two cells' levels are lined up by the mean electrostatic potential at their N atoms. There is no vibrational, surface or interface energy.", "known_errors": ["The checks against measurements give mean differences, for r²SCAN+rVV10 unless another method is named. Our marks were set beforehand. A value's is in brackets, and changes between compositions or stresses have to be within 50% of their size, with 80% going the right way.", "The lattice constant a, against AlScN and GaScN films: 0.8% off on 13 values (mark 1%); the changes are 31% off; 9 of 9 go the right way. This met our marks.", "The ratio c/a, against AlScN, AlBN, GaScN and ZnMgO films: 0.9% off on 20 values (mark 1.5%); the changes are 33% off; 12 of 12 go the right way. This met our marks.", "The HSE06 gap, against AlScN, AlBN, AlYN and ZnMgO films: 12% off on 13 values (mark 10%); the changes are 39% off; 7 of 8 go the right way. This missed our marks.", "The dopant's share past which rock salt is lower than wurtzite, against where it first appears in films: 33% off on 4 values (mark 25%). This missed our marks. It's 49% against 35 to 40% in AlScN, 37% against 58% in ZnMgO, and 19% against 30% in AlCrN.", "Other dopants weren't checked, nor the effects of vacancies or strain.", "VASP's r²SCAN+rVV10 differs by 1% on 7 energies (of 339 meV per formula unit on average).", "In undoped crystals, on 33 energies (of 350 meV per formula unit on average), the differences from the RPA are 3% for r²SCAN+rVV10, 5% for r²SCAN, 9% for PBEsol, 6% for LDA and 4% for HSE06.", "A doped cell's stress-free phases are searched twice, the second time harder. So a lower form may remain.", "Another quasi-random arrangement of the dopants changed 36 energies between phases by 5% on average, and 27 meV per formula unit at most."], "energy_over_the_wurtzite_phase_meV_per_formula_unit": {"layered hexagonal (held flat)": {"r²SCAN+rVV10": 610.6, "r²SCAN": 586.4, "PBEsol": 578.0, "LDA": 613.3, "HSE06": 595.8, "methods_agree_on_the_sign": "yes"}}, "lowest_of_these": {"r²SCAN+rVV10": "wurtzite", "r²SCAN": "wurtzite", "PBEsol": "wurtzite", "LDA": "wurtzite", "HSE06": "wurtzite"}, "changes": {"from": "GaN with In on 33.3% of the cation sites, as a (0001) film at 0% biaxial strain", "the layered hexagonal (held flat) phase's energy over the wurtzite phase's, in meV per formula unit": {"r²SCAN+rVV10": 90.8, "r²SCAN": 77.2, "PBEsol": 80.2, "LDA": 89.0, "HSE06": 75.8, "methods_agree_on_the_sign": "yes"}, "the wurtzite phase's gap, in eV": {"r²SCAN+rVV10": 0.01, "r²SCAN": 0.02, "PBEsol": 0.0, "LDA": 0.0, "HSE06": 0.03, "methods_agree_on_the_sign": "too close to tell"}, "the wurtzite phase's last filled and first empty levels, in eV": {"HSE06": [0.06, 0.09]}}, "phases": {"wurtzite": {"search": "PET-MAD relaxed 17 starts, of which 17 kept this phase, and r²SCAN+rVV10 refined 1.", "r²SCAN+rVV10": {"a_A": 3.229, "c_A": 5.414, "c_over_a": 1.677, "mean_u": 0.3714, "least_and_most_buckling_of_a_column_A": [0.57, 0.79], "volume_per_cation_site_A3": 24.45, "by_element": {"Ga": {"coordination": 4.0, "bond_A": 1.942, "bader_charge_e": 1.66}, "In": {"coordination": 4.0, "bond_A": 2.112, "bader_charge_e": 1.56}, "N": {"coordination": 3.8, "bond_A": 1.981, "bader_charge_e": -1.63}}, "mean_stress_in_the_plane_GPa": -7.9}, "r²SCAN": {"a_A": 3.238, "c_A": 5.425}, "PBEsol": {"a_A": 3.233, "c_A": 5.424}, "LDA": {"a_A": 3.203, "c_A": 5.377}, "gap_eV": {"r²SCAN+rVV10": 1.31, "r²SCAN": 1.32, "PBEsol": 0.91, "LDA": 1.08, "HSE06": 2.14}}, "layered hexagonal (held flat)": {"r²SCAN+rVV10": {"a_A": 3.229, "c_A": 5.778, "c_over_a": 1.789, "mean_u": 0.5, "least_and_most_buckling_of_a_column_A": [0.0, 0.0], "volume_per_cation_site_A3": 26.09, "by_element": {"Ga": {"coordination": 3.1, "bond_A": 1.849, "bader_charge_e": 1.62}, "In": {"coordination": 3.6, "bond_A": 2.08, "bader_charge_e": 1.61}, "N": {"coordination": 3.0, "bond_A": 1.895, "bader_charge_e": -1.62}}, "mean_stress_in_the_plane_GPa": -15.5}, "r²SCAN": {"a_A": 3.238, "c_A": 5.872}, "PBEsol": {"a_A": 3.233, "c_A": 5.823}, "LDA": {"a_A": 3.203, "c_A": 5.749}, "gap_eV": {"r²SCAN+rVV10": 1.38, "r²SCAN": 1.37, "PBEsol": 1.0, "LDA": 1.14, "HSE06": 2.2}, "last_filled_and_first_empty_levels'_shifts_from_the_wurtzite_phase_eV": {"HSE06": [-0.29, -0.23]}}}, "r²SCAN+rVV10_structure_of_the_wurtzite_phase": {"cell_A": [[9.688, 0.0, 0.0], [0.0, 11.187, 0.0], [0.0, 0.0, 10.828]], "fractional_positions": {"Ga": "0.9978 0.0084 0.9964; 0.1639 0.2468 0.9988; 0.9973 0.1616 0.2463; 0.9945 0.0066 0.4992; 0.1572 0.2506 0.5001; 0.9953 0.1678 0.7486; 0.1599 0.4135 0.7502; 0.9960 0.6719 0.2586; 0.1594 0.9241 0.2515; 0.9928 0.4979 0.5079; 0.9937 0.6666 0.7443; 0.1579 0.9201 0.7502; 0.3312 0.1671 0.2551; 0.5048 0.4120 0.2497; 0.5081 0.2499 0.4917; 0.3350 0.4960 0.0010; 0.5036 0.7458 0.9951; 0.5050 0.9198 0.2545; 0.5103 0.7522 0.5046; 0.5062 0.9139 0.7455; 0.8320 0.2474 0.9926; 0.6708 0.1630 0.2560; 0.6727 0.9990 0.4994; 0.8334 0.2479 0.5026; 0.6724 0.1631 0.7412; 0.8329 0.4144 0.7462; 0.6646 0.5003 0.9953; 0.8374 0.9210 0.2559; 0.6724 0.5006 0.5039; 0.8320 0.7518 0.5032; 0.6730 0.6688 0.7462; 0.8371 0.9195 0.7427", "In": "0.1643 0.4116 0.2511; 0.9970 0.4936 0.9945; 0.1595 0.7532 0.0035; 0.1608 0.7542 0.4999; 0.3343 0.9955 0.0064; 0.5041 0.2520 0.0089; 0.3364 0.0023 0.4964; 0.3312 0.1655 0.7462; 0.5063 0.4138 0.7499; 0.3377 0.6703 0.2459; 0.3362 0.4954 0.4995; 0.3332 0.6704 0.7553; 0.6689 0.9993 0.0009; 0.8310 0.4116 0.2544; 0.8318 0.7536 0.9988; 0.6668 0.6682 0.2539", "N": "0.9970 0.0011 0.1810; 0.1641 0.2346 0.1806; 0.9951 0.1685 0.4312; 0.1498 0.4133 0.4455; 0.9990 0.0058 0.6811; 0.1510 0.2532 0.6805; 0.9988 0.1715 0.9319; 0.1784 0.4076 0.9329; 0.9974 0.5153 0.1885; 0.1538 0.7597 0.2007; 0.9847 0.6582 0.4383; 0.1507 0.9293 0.4285; 0.9974 0.4998 0.6900; 0.1518 0.7574 0.6952; 0.9969 0.6632 0.9191; 0.1528 0.9269 0.9287; 0.3347 0.0000 0.2059; 0.5027 0.2439 0.2051; 0.3308 0.1846 0.4357; 0.5187 0.4132 0.4310; 0.3328 0.9833 0.6924; 0.5137 0.2408 0.6708; 0.3257 0.1708 0.9405; 0.4998 0.4261 0.9425; 0.3452 0.4907 0.1819; 0.5052 0.7678 0.1727; 0.3482 0.6756 0.4424; 0.5164 0.9116 0.4340; 0.3206 0.4927 0.6926; 0.5140 0.7528 0.6831; 0.3395 0.6606 0.9521; 0.5016 0.9030 0.9240; 0.6699 0.0005 0.1989; 0.8324 0.2365 0.1769; 0.6721 0.1633 0.4370; 0.8320 0.4127 0.4508; 0.6697 0.9985 0.6821; 0.8339 0.2496 0.6838; 0.6740 0.1704 0.9207; 0.8174 0.4082 0.9279; 0.6575 0.4951 0.1749; 0.8433 0.7608 0.1949; 0.6699 0.6652 0.4497; 0.8360 0.9165 0.4387; 0.6802 0.5073 0.6824; 0.8342 0.7544 0.6846; 0.6592 0.6603 0.9277; 0.8464 0.9257 0.9214"}}, "run_times": ["one phase's search with PET-MAD, and its r²SCAN+rVV10 relaxations in our DFT code (96 atoms): 181 s on 4 vCPUs (AMD EPYC).", "one phase's search with PET-MAD, and its r²SCAN+rVV10 relaxations in our DFT code (96 atoms): 119 s on 8 vCPUs (AMD EPYC).", "one phase's r²SCAN+rVV10 relaxations in our DFT code as a clamped film, with starts and steps from PET-MAD (96 atoms): 74 s on 8 vCPUs (AMD EPYC).", "one route's r²SCAN+rVV10 relaxations and elastic bands in our DFT code, with starts and steps from PET-MAD (96 atoms): 1,810 s on 8 vCPUs (Intel Xeon).", "r²SCAN+rVV10 single points in our DFT code, with a search for lower electronic states and Bader charges (96 atoms): 378 s on 8 vCPUs (Intel Xeon).", "the phases, bands and saddle relaxed again in r²SCAN, in our DFT code, with steps from PET-MAD (96 atoms): 731 s on 8 vCPUs (Intel Xeon).", "r²SCAN single points in our DFT code, with a search for lower electronic states (96 atoms): 250 s on 8 vCPUs (Intel Xeon).", "the phases, bands and saddle relaxed again in PBEsol, in our DFT code, with steps from PET-MAD (96 atoms): 609 s on 8 vCPUs (Intel Xeon).", "PBEsol single points in our DFT code, with a search for lower electronic states (96 atoms): 173 s on 8 vCPUs (Intel Xeon).", "the phases, bands and saddle relaxed again in LDA, in our DFT code, with steps from PET-MAD (96 atoms): 704 s on 8 vCPUs (Intel Xeon).", "LDA single points in our DFT code, with a search for lower electronic states (96 atoms): 82 s on 8 vCPUs (Intel Xeon).", "HSE06 single points in our DFT code, with a search for lower electronic states (96 atoms): 2,843 s on 16 vCPUs (AMD EPYC)."]}